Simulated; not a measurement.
{"formula": "Sr2LaPd2", "space_group": "P4/mbm", "property": "orbital make-up of the electronic states", "method": {"name": "r²SCAN, with Löwdin's projections of the states", "program": "our DFT code", "known_error": "In our tests on 61 crystals, our DFT code and VASP agreed within 0.05 eV on a centre and 1 point on a share nine times in ten, but another choice of orbitals often changes a share by 10 to 60% of itself, and typically moves a centre by 0.1 eV, or by 0.3 for an early metal's d and 0.7 for a metal's p."}, "notes": ["Our DFT code projects the states on free atoms' orbitals, made orthogonal by Löwdin's method, and our own script averages over energy, so counts and shares are approximate.", "A shell's centre is the mean energy of the middle 80% of its filled states, over all its element's atoms, and its marks are the means around their 10% and 90% points. Its count includes its share of the bonds, so a formally empty shell has one too.", "Energies are from the Fermi level, and states are counted down to −12 eV, or −17 for La 5d. A shell may have gaps between its marks, so its centre is a mean and needn't be a level. Weight in a distant band can pull a mark far out, and the centre too.", "Densities of states are of both spins, and are converged to about 5%, except beside narrow peaks and in dips. Those at the Fermi level are averaged over about 0.1 eV, so beside a steep edge they take in its tail.", "The rest of the states lies in shells that aren't named, such as most elements' outer s, or in no orbital, as between the atoms. Most metals' empty p shells aren't projected on, so their neighbours' counts and shares take in part of that weight.", "The empty d shell of Sr is projected on for the shares, and not for the counts.", "The d shells of Sr and La are wide enough to take in part of the neighbours' states, so their weight in the filled states and at the Fermi level can be too high.", "The f shell of La is empty in the free atom, so its count is mixed in from other states, and its weight in the filled states and at the Fermi level depends much on the projection."], "values": {"filled_shells": {"La 5d": {"electrons_per_atom": 2.4, "centre_eV": -1.59, "lower_mark_eV": -3.3, "upper_mark_eV": -0.2}, "La 4f": {"electrons_per_atom": 0.1, "centre_eV": -2.06, "lower_mark_eV": -3.2, "upper_mark_eV": -0.4}, "Pd 4d": {"electrons_per_atom": 9.5, "centre_eV": -2.93, "lower_mark_eV": -3.5, "upper_mark_eV": -2.3}}, "states_at_the_fermi_level_per_eV_per_atom": 0.72, "mean_states_per_eV_per_atom_in_ranges_from_the_fermi_level": {"−1.5 to 0 eV": 0.57, "−0.3 to 0 eV": 0.61, "0 to 0.3 eV": 0.59, "0 to 1.5 eV": 1.04}, "shares_at_the_fermi_level_percent": {"La 5d": 37, "Sr 4d": 29, "Pd 4d": 9, "La 4f": 2, "the rest": 23}, "states_at_the_fermi_level_per_eV_per_atom_of_its_element": {"Sr 4d": 0.53, "La 5d": 1.33, "La 4f": 0.062, "Pd 4d": 0.17}}, "structure": {"cell": {"a": 7.839, "c": 4.735}, "sites": [["Sr", "4g", 0.1648, 0.6648, 0], ["La", "2b", 0, 0, 0.5], ["Pd", "4h", 0.3729, 0.8729, 0.5]], "relaxed_in": "r²SCAN", "starting_structure": "a calculated one from the Alexandria database"}, "ground_state": {"method": "r²SCAN", "program": "our DFT code", "energy_above_hull_meV_per_atom": 93, "magnetic_order": "none"}, "notes_on_the_results": {"notes": ["Within 1.5 eV of the Fermi level the density of states, per eV and atom and averaged over about 0.1 eV, is highest (1.40) at +0.75 eV. Within 1.5 eV of the Fermi level it is lowest (0.20) at −0.45 eV."]}, "run_times": {"this_property": ["Our DFT code, r²SCAN single point with density of states, 2 runs (10 atoms, 200 k-points, 1,134-point k-mesh for the density of states): 36 to 38 s each on 16 vCPUs (Intel Xeon).", "Of these, the runs added for the analysis of the shells (methods run: r²SCAN) used 10 vCPU-minutes.", "Of these, the runs added for the analysis of the Fermi level (methods run: r²SCAN) used 9.6 vCPU-minutes.", "A calculation may also rest on runs that weren't added for it."]}}